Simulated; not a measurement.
{"formula": "LaPTe", "space_group": "Pnma", "property": "band gap", "method": {"name": "HSE06, without phonons or spin–orbit coupling, but for the values that name the coupling", "program": "dft", "known_error": "In our tests on 150 semiconductors to which it gave 1 to 4 eV, HSE06 missed the measured gap by 0.3 eV on average, and was up to about 1 eV too narrow in ionic ones."}, "notes": ["HSE06's band edges were sought on its k-mesh, at points where the ground state's bands lie at or near their edges, and where its own levels pointed to a narrower gap. So a place that symmetry doesn't fix is usually taken from those bands, and is only rough.", "The change that spin–orbit coupling makes to the gap is from HSE06 made self-consistent with it.", "In our tests on 16 gaps under 4 eV, HSE06 with the coupling was 0.2 eV narrower than measured on average, and it can be 1 eV narrower in an ionic crystal.", "Coordinates of k are in the reciprocal axes of the conventional cell."], "caution": "The crystal's structure or ground state is in some doubt; see the notes after the results.", "values": {"band_gap_eV": 1.0, "gap_type": "indirect", "valence_top_at": "near k = (0.39, 0.28, 0.45)", "conduction_bottom_at": "Γ", "least_direct_gap_eV": 1.14, "least_direct_gap_at": "Γ", "band_gap_with_spin_orbit_eV": 0.85, "gap_type_with_spin_orbit": "direct, or nearly so", "least_direct_gap_with_spin_orbit_eV": 0.85}, "structure": {"cell": {"a": 6.116, "b": 5.981, "c": 18.394}, "sites": [["La", "4c", 0.0194, 0.25, 0.1192], ["La", "4c", 0.4775, 0.25, 0.863], ["P", "8d", 0.176, 0.0584, 0.5035], ["Te", "4c", 0.0183, 0.25, 0.3088], ["Te", "4c", 0.4807, 0.25, 0.6796]], "relaxed_in": "r²SCAN+rVV10", "starting_structure": "a calculated one from the Alexandria database"}, "ground_state": {"method": "r²SCAN+rVV10", "program": "dft", "energy_above_hull_meV_per_atom": 15, "band_gap_eV": 0.67, "band_gap_with_spin_orbit_eV": 0.6, "magnetic_order": "none"}, "notes_on_the_results": {"notes": ["The remaining notes are on the crystal's structure and ground state.", "Learned potentials relaxed some other structures of this formula and put them higher, and DFT didn't calculate them, so one may still be lower."]}, "run_times": {"this_property": ["HSE06 single point with band energies (24 atoms, 18 k-points, bands at 8 k-points): 40 s on 32 vCPUs (AMD EPYC).", "HSE06 single point with band energies (24 atoms, 9 k-points, bands at 2 k-points): 33 s on 16 vCPUs (AMD EPYC).", "HSE06+SOC single point with band energies (24 atoms, 9 k-points, bands at 2 k-points): 2.6 min on 32 vCPUs (AMD EPYC).", "Together these used 1.9 vCPU-hours."]}}